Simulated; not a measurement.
{"material": "W(110) on AlF₃(01−12) (rhombohedral trifluoride structure)", "family": "metal films on oxides and halides", "design": {"metal": "W(110)", "substrate": "AlF3(01-12)"}, "interface": "W(110) on AlF₃(01−12) (rhombohedral trifluoride structure)", "metal_structure": "bcc", "model": "A clean film on a clean face, at 0 K. It is strained to a common cell with at least six of its atoms to a layer, and never to a smaller one or a multiple of that, even where the two lattices match, so it usually meets the face at many different sites. The work of adhesion is the work to part them, or twice the metal's surface energy if that is less. The contact angle follows from it by the Young–Dupré equation.", "method": "r²SCAN+rVV10 with PAW at 450 eV, in the DFT code. The learned potential PET-MAD searched for the face's reconstruction and the film's placing, and DFT relaxed the lowest that it found, with the ceramic's lower half held and the film's outer layers rigid. There is no dipole correction. Each material's crystal and surface energy, and an insulator's band edges, were calculated once beforehand, and aren't among this design's timed runs.", "check_against_measurements": {"summary": "The work of adhesion was compared with published wetting, mostly read at second hand (Harding 1970, Ogino 1973, Li 1992, Gladkikh 2015, and others). Nearly all is of liquid drops, whose works were divided by 0.78, the median ratio of the liquids' measured tensions to the calculated surface energies. On 46 pairs, changes were 0.73 J/m² off, against 0.84 for predicting none, but changes of substrate alone were no better than predicting none, and Fe, Co and Ni on silica came out about 1 J/m² too low. So the least change is supported only for a change of metal. A single contact angle, fitted to all pairs, does better, at 0.60. Pairs that reacted in the laboratory were left out, though some are allowed here, such as Ti on MgO. The angle was not scored, and the height and the barrier are unchecked. Three pairs that were found later, on Y₂O₃ and BaTiO₃, were missed by 0.4 to 0.6 J/m², and leave those figures nearly as they are. Only 16 of the listed crystals were compared, so the rest are unchecked, as are films of Sb, Bi and compounds.", "properties": {"work of adhesion": {"bar": "missed, with an error in a change of 0.73 J/m² where at most 0.45 was allowed, and 73% of signs right where 80% were needed", "least_change_taken_as_resolved": "0.8 J/m²"}}, "failed": {"a work of adhesion's change between two substrates": "an error in a change of 0.68 J/m², against a bar of 0.45 and 0.60 for predicting no change"}}, "warnings": ["This face is polar, so half of its outermost plane was moved to the slab's other side. A real one may be compensated otherwise."], "work_of_adhesion_J_per_m2": 0.59, "work_to_part_J_per_m2": 0.59, "work_to_part_before_sides_relax_J_per_m2": 0.78, "work_to_part_by_PET_MAD_J_per_m2": 0.21, "contact_angle_degrees": 148, "metal_surface_energy_J_per_m2": 3.91, "ceramic_surface_energy_mean_of_both_faces_J_per_m2": 1.2, "first_layer_above_highest_ceramic_atom_angstrom": 2.08, "first_layer_to_nearest_ceramic_atom": {"W–F": {"least_angstrom": 2.13, "mean_angstrom": 3.03}, "W–Al": {"least_angstrom": 3.77, "mean_angstrom": 4.09}}, "in_the_top_angstrom_of_a_cell_of_the_bare_face": "1 F", "area_angstrom2": 72.1, "film_principal_strains": [0.0523, -0.031], "angle_as_laid_between_film_shortest_in_plane_bond_and_face_shortest_repeat_degrees": 0.0, "k_mesh": [4, 3, 1], "electron_barrier_with_HSE06_edges_eV": 2.33, "ceramic_HSE06_gap_on_its_mesh_eV": 10.71, "barrier_range_over_the_middle_atoms_eV": 1.2, "barrier_definition": "The bulk's HSE06 conduction edge, lined up on the electrostatic potential at the slab's middle atoms, less the slab's r²SCAN+rVV10 Fermi level. The range is the span of those atoms' line-ups. That span is between single sites of a thin, relaxed slab, and isn't the mean's error. In 173 test designs the innermost atoms alone moved the mean by at most about 0.25 eV.", "bulk_HSE06_and_r2SCAN_edges_seconds_on_16_CPUs": 45, "crystals": ["AlF₃ is indexed in R-3c, with a = 4.802 Å, c = 12.491 Å, as DFT relaxed it. It started from the Crystallography Open Database's entry 1000467, which PET-MAD relaxed first."], "structure_relaxed_by_PET_MAD": {"cell_angstrom": [[4.802, 5.002, 0.0], [-9.603, 5.002, 0.0], [0.0, 0.0, 30.294]], "elements": ["F", "F", "F", "F", "F", "F", "F", "F", "F", "Al", "Al", "Al", "Al", "Al", "Al", "F", "F", "F", "F", "F", "F", "F", "F", "F", "F", "F", "F", "F", "F", "F", "F", "F", "F", "Al", "Al", "Al", "Al", "Al", "Al", "F", "F", "F", "F", "F", "F", "F", "F", "F", "F", "F", "F", "F", "F", "F", "F", "F", "F", "Al", "Al", "Al", "Al", "Al", "Al", "F", "F", "F", "F", "F", "F", "F", "F", "F", "W", "W", "W", "W", "W", "W", "W", "W", "W", "W", "W", "W", "W", "W", "W", "W", "W", "W", "W", "W", "W", "W", "W", "W", "W", "W", "W", "W", "W", "W", "W", "W", "W", "W", "W", "W", "W", "W", "W", "W"], "positions_angstrom": [[-1.917, 7.201, 5.5], [-6.719, 7.201, 5.5], [-1.917, 2.199, 5.5], [-3.512, 5.631, 6.813], [-8.314, 5.631, 6.813], [1.29, 5.631, 6.813], [-3.908, 8.175, 6.856], [0.893, 3.173, 6.856], [-3.908, 3.173, 6.856], [-4.8, 9.586, 7.382], [0.002, 4.584, 7.382], [-4.8, 4.584, 7.382], [-2.433, 7.102, 7.082], [-7.235, 7.102, 7.082], [-2.433, 2.1, 7.082], [-6.246, 3.596, 7.564], [3.357, 3.596, 7.564], [-1.445, 3.596, 7.564], [-1.032, 5.992, 7.54], [-5.834, 5.992, 7.54], [-1.032, 0.99, 7.54], [-2.861, 7.006, 8.924], [-7.662, 7.006, 8.924], [-2.861, 2.004, 8.924], [-4.255, 9.516, 9.027], [0.547, 4.514, 9.027], [-4.255, 4.514, 9.027], [-0.957, 7.931, 10.357], [-5.759, 7.931, 10.357], [-0.957, 2.928, 10.357], [-1.443, 5.43, 10.357], [-6.245, 5.43, 10.357], [3.358, 5.43, 10.357], [-2.401, 6.913, 10.707], [-7.202, 6.913, 10.707], [-2.401, 1.911, 10.707], [-4.802, 9.414, 10.707], [-0.0, 4.412, 10.707], [-4.802, 4.412, 10.707], [-3.359, 8.382, 11.117], [1.435, 3.377, 11.116], [-3.363, 3.379, 11.114], [-3.838, 5.892, 11.114], [-8.631, 5.89, 11.115], [0.969, 5.889, 11.113], [-5.238, 4.306, 12.532], [-5.282, 9.33, 12.511], [-0.475, 4.322, 12.506], [-1.865, 6.761, 12.419], [-6.646, 6.827, 12.418], [-1.891, 1.813, 12.454], [-3.425, 5.261, 14.124], [-8.209, 5.313, 13.927], [1.407, 5.294, 13.983], [-3.893, 7.665, 13.826], [0.952, 2.734, 13.918], [-3.857, 2.717, 14.092], [-4.813, 9.203, 14.272], [-0.049, 4.238, 14.265], [-4.909, 4.211, 14.323], [-2.422, 6.707, 14.056], [-7.194, 6.757, 14.057], [-2.372, 1.724, 14.128], [-1.586, 8.171, 14.533], [-6.297, 8.184, 14.601], [-1.484, 3.171, 14.587], [-1.06, 5.719, 14.602], [-5.886, 5.724, 14.596], [-1.032, 0.682, 14.659], [-4.198, 8.999, 15.885], [0.401, 4.115, 15.935], [-4.693, 4.141, 16.038], [-0.743, 1.526, 18.212], [0.221, 4.04, 18.074], [-2.607, 4.046, 18.213], [-5.569, 4.006, 18.093], [1.212, 6.556, 18.224], [-1.698, 6.539, 18.215], [-4.56, 6.542, 18.235], [-7.449, 6.552, 18.216], [-3.581, 9.076, 18.052], [3.092, 4.034, 18.229], [0.236, 0.288, 20.32], [1.185, 2.791, 20.334], [-1.672, 2.801, 20.328], [-4.578, 2.796, 20.324], [2.13, 5.283, 20.328], [-0.731, 5.293, 20.337], [-3.63, 5.286, 20.325], [-6.506, 5.284, 20.322], [-2.644, 7.802, 20.324], [-5.511, 7.805, 20.321], [-0.733, 1.54, 22.559], [0.227, 4.041, 22.559], [-2.654, 4.041, 22.559], [-5.535, 4.041, 22.559], [1.187, 6.542, 22.559], [-1.694, 6.542, 22.559], [-4.575, 6.542, 22.559], [-7.456, 6.542, 22.559], [-3.614, 9.043, 22.559], [3.108, 4.041, 22.559], [0.227, 0.289, 24.794], [1.187, 2.79, 24.794], [-1.694, 2.79, 24.794], [-4.575, 2.79, 24.794], [2.148, 5.291, 24.794], [-0.733, 5.291, 24.794], [-3.614, 5.291, 24.794], [-6.495, 5.291, 24.794], [-2.654, 7.792, 24.794], [-5.535, 7.792, 24.794]]}, "structure_relaxed_by_DFT": {"cell_angstrom": [[4.802, 5.002, 0.0], [-9.603, 5.002, 0.0], [0.0, 0.0, 30.294]], "elements": ["F", "F", "F", "F", "F", "F", "F", "F", "F", "Al", "Al", "Al", "Al", "Al", "Al", "F", "F", "F", "F", "F", "F", "F", "F", "F", "F", "F", "F", "F", "F", "F", "F", "F", "F", "Al", "Al", "Al", "Al", "Al", "Al", "F", "F", "F", "F", "F", "F", "F", "F", "F", "F", "F", "F", "F", "F", "F", "F", "F", "F", "Al", "Al", "Al", "Al", "Al", "Al", "F", "F", "F", "F", "F", "F", "F", "F", "F", "W", "W", "W", "W", "W", "W", "W", "W", "W", "W", "W", "W", "W", "W", "W", "W", "W", "W", "W", "W", "W", "W", "W", "W", "W", "W", "W", "W", "W", "W", "W", "W", "W", "W", "W", "W", "W", "W", "W", "W"], "positions_angstrom": [[-1.917, 7.201, 5.5], [-6.719, 7.201, 5.5], [-1.917, 2.199, 5.5], [-3.512, 5.631, 6.813], [-8.314, 5.631, 6.813], [1.29, 5.631, 6.813], [-3.908, 8.175, 6.856], [0.893, 3.173, 6.856], [-3.908, 3.173, 6.856], [-4.8, 9.586, 7.382], [0.002, 4.584, 7.382], [-4.8, 4.584, 7.382], [-2.433, 7.102, 7.082], [-7.235, 7.102, 7.082], [-2.433, 2.1, 7.082], [-6.246, 3.596, 7.564], [3.357, 3.596, 7.564], [-1.445, 3.596, 7.564], [-1.032, 5.992, 7.54], [-5.834, 5.992, 7.54], [-1.032, 0.99, 7.54], [-2.861, 7.006, 8.924], [-7.662, 7.006, 8.924], [-2.861, 2.004, 8.924], [-4.255, 9.516, 9.027], [0.547, 4.514, 9.027], [-4.255, 4.514, 9.027], [-0.957, 7.931, 10.357], [-5.759, 7.931, 10.357], [-0.957, 2.928, 10.357], [-1.443, 5.43, 10.357], [-6.245, 5.43, 10.357], [3.358, 5.43, 10.357], [-2.401, 6.913, 10.707], [-7.202, 6.913, 10.707], [-2.401, 1.911, 10.707], [-4.802, 9.414, 10.707], [0.0, 4.412, 10.707], [-4.802, 4.412, 10.707], [-3.354, 8.391, 11.065], [1.441, 3.389, 11.062], [-3.357, 3.39, 11.062], [-3.847, 5.9, 11.062], [-8.642, 5.9, 11.059], [0.958, 5.901, 11.057], [-5.248, 4.301, 12.462], [-5.27, 9.333, 12.455], [-0.466, 4.333, 12.454], [-1.908, 6.771, 12.413], [-6.701, 6.843, 12.415], [-1.931, 1.82, 12.442], [-3.408, 5.251, 13.965], [-8.192, 5.316, 13.836], [1.418, 5.302, 13.883], [-3.886, 7.681, 13.762], [0.954, 2.752, 13.846], [-3.862, 2.73, 13.978], [-4.788, 9.218, 14.217], [-0.028, 4.251, 14.214], [-4.883, 4.218, 14.248], [-2.432, 6.719, 14.105], [-7.203, 6.77, 14.118], [-2.381, 1.736, 14.176], [-1.563, 8.201, 14.465], [-6.273, 8.221, 14.535], [-1.473, 3.209, 14.506], [-1.033, 5.728, 14.537], [-5.84, 5.735, 14.493], [-0.989, 0.698, 14.568], [-4.129, 9.004, 15.794], [0.462, 4.134, 15.85], [-4.624, 4.171, 15.947], [-0.715, 1.527, 18.035], [0.244, 4.035, 17.972], [-2.589, 4.039, 18.056], [-5.52, 3.998, 17.985], [1.237, 6.543, 18.062], [-1.655, 6.528, 18.035], [-4.542, 6.547, 18.077], [-7.431, 6.545, 18.044], [-3.576, 9.081, 17.932], [3.113, 4.027, 18.08], [0.265, 0.282, 20.165], [1.208, 2.784, 20.18], [-1.65, 2.784, 20.171], [-4.555, 2.789, 20.172], [2.162, 5.284, 20.178], [-0.707, 5.287, 20.182], [-3.592, 5.289, 20.17], [-6.481, 5.276, 20.168], [-2.616, 7.794, 20.164], [-5.497, 7.786, 20.17], [-0.706, 1.535, 22.401], [0.254, 4.036, 22.401], [-2.627, 4.036, 22.401], [-5.508, 4.036, 22.401], [1.214, 6.537, 22.401], [-1.667, 6.537, 22.401], [-4.548, 6.537, 22.401], [-7.429, 6.537, 22.401], [-3.587, 9.038, 22.401], [3.135, 4.036, 22.401], [0.254, 0.284, 24.636], [1.214, 2.785, 24.636], [-1.667, 2.785, 24.636], [-4.548, 2.785, 24.636], [2.174, 5.286, 24.636], [-0.706, 5.286, 24.636], [-3.587, 5.286, 24.636], [-6.468, 5.286, 24.636], [-2.627, 7.788, 24.636], [-5.508, 7.788, 24.636]]}, "run_times": ["search of a film's placings with PET-MAD (112 atoms): 99 s on 16 vCPUs (AMD EPYC).", "r²SCAN+rVV10 relaxation of a slab, 5 runs (40 to 112 atoms): 29 to 379 s each on 16 vCPUs (AMD EPYC, Intel Xeon).", "r²SCAN+rVV10 levels of a slab (112 atoms): 72 s on 16 vCPUs (AMD EPYC)."]}